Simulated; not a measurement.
{"series": "Ions by the loss of PF3 from MH(PF3), in the gas", "what_changes": "the central atom, M", "about": "These values are gathered from the members' own records, and the series may have further members that aren't given here. A pair of members is compared in the methods that have both. The methods disagree on it if two put it in opposite orders, each by more than any stated margin, and it's otherwise too close to tell if one is within that margin. Signs are counted likewise. A percentage is null where the mean size is within the margin. Agreement between methods doesn't show that they're right.", "quantities": [{"quantity": "the threshold at 0 K of dissociative attachment, with the electron on what is lost, in eV", "methods_and_checks": ["A threshold is the least energy that an electron has to bring for the parts at rest, with no barrier or resonance calculated, and a negative one means that the step gives out energy. Single points in PySCF, in a triple-zeta basis with diffuse functions (quadruple zeta for CCSD(T)), on ωB97X-D3(BJ) structures, with a shared spin–orbit shift and, unless the value is vertical, zero-point energy. A member may never have been made. Each ion has the lowest form that any start reached. Other isomers weren't searched for, and may lie lower. Thresholds of attachment aren't checked against measurements."], "members": [{"member": "e⁻ + RuH(PF3) → RuH + PF3⁻", "ωB97M-V": 2.29, "PBE0-D3(BJ)": 2.25, "r²SCAN-D4": 2.43, "B2GP-PLYP-D3(BJ)": 2.58, "CCSD(T)": 2.57}, {"member": "e⁻ + RhH(PF3) → RhH + PF3⁻", "note": "ωB97M-V is 0.41 eV from CCSD(T) for this value, so the main value is unsure.", "ωB97M-V": 2.27, "PBE0-D3(BJ)": 2.24, "r²SCAN-D4": 2.44, "B2GP-PLYP-D3(BJ)": 2.69, "CCSD(T)": 2.69}, {"member": "e⁻ + IrH(PF3) → IrH + PF3⁻", "note": "ωB97M-V is 0.50 eV from CCSD(T) for this value, so the main value is unsure. The spin–orbit shift, which is only rough for a transition metal's ions, is 0.42 eV for this value.", "ωB97M-V": 2.39, "PBE0-D3(BJ)": 2.5, "r²SCAN-D4": 2.68, "B2GP-PLYP-D3(BJ)": 2.89, "CCSD(T)": 2.89}], "agreement": {"margin": 0.05, "all methods": {"on_each_member's_sign": {"agree": 3, "disagree": 0}, "on_each_pair's_order": {"agree": 2, "disagree": 0, "too_close_to_tell": 1}}, "PBE0-D3(BJ) against ωB97M-V": {"on_each_member's_sign": {"agree": 3, "disagree": 0}, "on_each_pair's_order": {"agree": 2, "disagree": 0, "too_close_to_tell": 1}, "mean_difference": 0.0133, "mean_absolute_difference_as_percent_of_the_mean_size": 2.6, "mean_absolute_difference_in_changes_between_members_as_percent_of_their_mean_size": 125.0}, "r²SCAN-D4 against ωB97M-V": {"on_each_member's_sign": {"agree": 3, "disagree": 0}, "on_each_pair's_order": {"agree": 2, "disagree": 0, "too_close_to_tell": 1}, "mean_difference": 0.2, "mean_absolute_difference_as_percent_of_the_mean_size": 8.6, "mean_absolute_difference_in_changes_between_members_as_percent_of_their_mean_size": 125.0}, "B2GP-PLYP-D3(BJ) against ωB97M-V": {"on_each_member's_sign": {"agree": 3, "disagree": 0}, "on_each_pair's_order": {"agree": 2, "disagree": 0, "too_close_to_tell": 1}, "mean_difference": 0.403, "mean_absolute_difference_as_percent_of_the_mean_size": 17.4, "mean_absolute_difference_in_changes_between_members_as_percent_of_their_mean_size": 175.0}, "CCSD(T) against ωB97M-V": {"on_each_member's_sign": {"agree": 3, "disagree": 0}, "on_each_pair's_order": {"agree": 2, "disagree": 0, "too_close_to_tell": 1}, "mean_difference": 0.4, "mean_absolute_difference_as_percent_of_the_mean_size": 17.3, "mean_absolute_difference_in_changes_between_members_as_percent_of_their_mean_size": 183.3}}}, {"quantity": "the threshold at 0 K of dissociative ionisation, in eV", "methods_and_checks": ["A threshold is the least energy that an electron has to bring for the parts at rest, with no barrier or resonance calculated, and a negative one means that the step gives out energy. Single points in PySCF, in a triple-zeta basis with diffuse functions (quadruple zeta for CCSD(T)), on ωB97X-D3(BJ) structures, with a shared spin–orbit shift and, unless the value is vertical, zero-point energy. A member may never have been made. Each ion has the lowest form that any start reached. Other isomers weren't searched for, and may lie lower. The check that follows covers only the members that are marked as within it. On 16 measured thresholds of dissociative ionisation (of halomethanes, three hydrides and three carbonyls), ωB97M-V is off by a mean of 0.25 eV (2.1%), which passes the limit of 3% that was set beforehand, as do its trends."], "members": [{"member": "e⁻ + RuH(PF3) → RuH⁺ + PF3 + 2 e⁻", "note": "The methods disagree on the spin of RuH⁺: the triplet is lower in ωB97M-V, by up to 0.20 eV. The relaxed RuH⁺ is taken as the quintet in every method.", "ωB97M-V": 10.16, "PBE0-D3(BJ)": 10.31, "r²SCAN-D4": 10.59, "B2GP-PLYP-D3(BJ)": 10.43, "CCSD(T)": 10.28}, {"member": "e⁻ + RhH(PF3) → RhH⁺ + PF3 + 2 e⁻", "note": "ωB97M-V is 0.46 eV from CCSD(T) for this value, so the main value is unsure.", "ωB97M-V": 10.17, "PBE0-D3(BJ)": 10.57, "r²SCAN-D4": 10.96, "B2GP-PLYP-D3(BJ)": 10.82, "CCSD(T)": 10.63}, {"member": "e⁻ + IrH(PF3) → IrH⁺ + PF3 + 2 e⁻", "note": "The spin–orbit shift, which is only rough for a transition metal's ions, is 0.40 eV for this value.", "ωB97M-V": 10.84, "PBE0-D3(BJ)": 11.11, "r²SCAN-D4": 11.35, "B2GP-PLYP-D3(BJ)": 11.37, "CCSD(T)": 11.18}], "agreement": {"margin": 0.05, "all methods": {"on_each_member's_sign": {"agree": 3, "disagree": 0}, "on_each_pair's_order": {"agree": 2, "disagree": 0, "too_close_to_tell": 1}}, "PBE0-D3(BJ) against ωB97M-V": {"on_each_member's_sign": {"agree": 3, "disagree": 0}, "on_each_pair's_order": {"agree": 2, "disagree": 0, "too_close_to_tell": 1}, "mean_difference": 0.273, "mean_absolute_difference_as_percent_of_the_mean_size": 2.6, "mean_absolute_difference_in_changes_between_members_as_percent_of_their_mean_size": 36.8}, "r²SCAN-D4 against ωB97M-V": {"on_each_member's_sign": {"agree": 3, "disagree": 0}, "on_each_pair's_order": {"agree": 2, "disagree": 0, "too_close_to_tell": 1}, "mean_difference": 0.577, "mean_absolute_difference_as_percent_of_the_mean_size": 5.6, "mean_absolute_difference_in_changes_between_members_as_percent_of_their_mean_size": 52.9}, "B2GP-PLYP-D3(BJ) against ωB97M-V": {"on_each_member's_sign": {"agree": 3, "disagree": 0}, "on_each_pair's_order": {"agree": 2, "disagree": 0, "too_close_to_tell": 1}, "mean_difference": 0.483, "mean_absolute_difference_as_percent_of_the_mean_size": 4.7, "mean_absolute_difference_in_changes_between_members_as_percent_of_their_mean_size": 55.9}, "CCSD(T) against ωB97M-V": {"on_each_member's_sign": {"agree": 3, "disagree": 0}, "on_each_pair's_order": {"agree": 2, "disagree": 0, "too_close_to_tell": 1}, "mean_difference": 0.307, "mean_absolute_difference_as_percent_of_the_mean_size": 3.0, "mean_absolute_difference_in_changes_between_members_as_percent_of_their_mean_size": 50.0}}}, {"quantity": "the threshold at 0 K of dissociative attachment, with the electron on what remains, in eV", "methods_and_checks": ["A threshold is the least energy that an electron has to bring for the parts at rest, with no barrier or resonance calculated, and a negative one means that the step gives out energy. Single points in PySCF, in a triple-zeta basis with diffuse functions (quadruple zeta for CCSD(T)), on ωB97X-D3(BJ) structures, with a shared spin–orbit shift and, unless the value is vertical, zero-point energy. A member may never have been made. Each ion has the lowest form that any start reached. Other isomers weren't searched for, and may lie lower. Thresholds of attachment aren't checked against measurements."], "members": [{"member": "e⁻ + RuH(PF3) → RuH⁻ + PF3", "note": "In ωB97M-V, RuH⁻ is a mixture of spins (⟨S²⟩ is 2.32, against 2.00 for a pure triplet), and no energy is corrected for that.", "ωB97M-V": 1.27, "PBE0-D3(BJ)": 1.44, "r²SCAN-D4": 1.55, "B2GP-PLYP-D3(BJ)": 1.73, "CCSD(T)": 1.38}, {"member": "e⁻ + RhH(PF3) → RhH⁻ + PF3", "note": "In the reference determinant of CCSD(T), RhH⁻ is a mixture of spins (⟨S²⟩ is 1.13, against 0.75 for a pure doublet), which makes CCSD(T) and B2GP-PLYP-D3(BJ) less sure.", "ωB97M-V": 1.13, "PBE0-D3(BJ)": 1.24, "r²SCAN-D4": 1.35, "B2GP-PLYP-D3(BJ)": 1.72, "CCSD(T)": 1.3}, {"member": "e⁻ + IrH(PF3) → IrH⁻ + PF3", "note": "The spin–orbit shift, which is only rough for a transition metal's ions, is 0.31 eV for this value. In the reference determinant of B2GP-PLYP-D3(BJ), IrH⁻ is a mixture of spins (⟨S²⟩ is 1.06, against 0.75 for a pure doublet), which makes B2GP-PLYP-D3(BJ) less sure.", "ωB97M-V": 0.89, "PBE0-D3(BJ)": 1.11, "r²SCAN-D4": 1.21, "B2GP-PLYP-D3(BJ)": 1.37, "CCSD(T)": 1.02}], "agreement": {"margin": 0.05, "all methods": {"on_each_member's_sign": {"agree": 3, "disagree": 0}, "on_each_pair's_order": {"agree": 2, "disagree": 0, "too_close_to_tell": 1}}, "PBE0-D3(BJ) against ωB97M-V": {"on_each_member's_sign": {"agree": 3, "disagree": 0}, "on_each_pair's_order": {"agree": 3, "disagree": 0}, "mean_difference": 0.167, "mean_absolute_difference_as_percent_of_the_mean_size": 15.2, "mean_absolute_difference_in_changes_between_members_as_percent_of_their_mean_size": 28.9}, "r²SCAN-D4 against ωB97M-V": {"on_each_member's_sign": {"agree": 3, "disagree": 0}, "on_each_pair's_order": {"agree": 3, "disagree": 0}, "mean_difference": 0.273, "mean_absolute_difference_as_percent_of_the_mean_size": 24.9, "mean_absolute_difference_in_changes_between_members_as_percent_of_their_mean_size": 26.3}, "B2GP-PLYP-D3(BJ) against ωB97M-V": {"on_each_member's_sign": {"agree": 3, "disagree": 0}, "on_each_pair's_order": {"agree": 2, "disagree": 0, "too_close_to_tell": 1}, "mean_difference": 0.51, "mean_absolute_difference_as_percent_of_the_mean_size": 46.5, "mean_absolute_difference_in_changes_between_members_as_percent_of_their_mean_size": 34.2}, "CCSD(T) against ωB97M-V": {"on_each_member's_sign": {"agree": 3, "disagree": 0}, "on_each_pair's_order": {"agree": 3, "disagree": 0}, "mean_difference": 0.137, "mean_absolute_difference_as_percent_of_the_mean_size": 12.5, "mean_absolute_difference_in_changes_between_members_as_percent_of_their_mean_size": 15.8}}}]}